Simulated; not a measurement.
{"formula": "Fe3Ni12Zn", "space_group": "P4/mmm", "property": "magnetocrystalline anisotropy and orbital moments", "method": {"name": "r²SCAN with spin–orbit coupling, in the projected form, by second variation, summed by tetrahedra", "program": "dft", "known_error": "On 20 ferromagnetic metals in our tests, given their measured structures and orders, it had the measured easy direction for 16 and the anisotropy constant within a factor of two for 10, but another order can reverse its sign. r²SCAN has no unique form for spins that can tilt. On 60 random magnets with small cells, in the DFT code but with smearing, older PAW data and coarser k-meshes, the spin–orbit part in its multicollinear form, which we trust less, differed from the projected form's by a median of 21%, and had the other sign for 6. In the projected form, second variation came within 10% of self-consistent runs for 56 of the 58 of those that had both."}, "notes": ["The anisotropy is for 0 K, and includes the dipolar energy. We haven't tested the orbital moments against measurements.", "An element's sites are numbered as they come in the structure.", "The remaining notes are on the crystal's structure and ground state.", "r²SCAN can give a metal moments that are too large, or that the real one lacks, and can choose the wrong order."], "structure": {"cell": {"a": 3.52, "c": 14.038}, "sites": [["Fe", "1a", 0, 0, 0], ["Fe", "2g", 0, 0, 0.2513], ["Ni", "1c", 0.5, 0.5, 0], ["Ni", "1d", 0.5, 0.5, 0.5], ["Ni", "2h", 0.5, 0.5, 0.2485], ["Ni", "4i", 0, 0.5, 0.1246], ["Ni", "4i", 0, 0.5, 0.3725], ["Zn", "1b", 0, 0, 0.5]], "relaxed_in": "r²SCAN", "starting_structure": "a calculated one, made by putting other elements into a structure from the Materials Project or the Crystallography Open Database and relaxing it with the learned potential PET-OMat"}, "values": {"anisotropy_constant_MJ_per_m3": -0.26, "anisotropy_energy_meV_per_magnetic_atom": -0.019, "easy_plane_at_right_angles_to": "c", "direction_is_clear_of_the_k_point_error": true, "field_that_turns_it_out_of_the_plane_T": 0.56, "spin_magnetisation_T": 1.15, "orbital_moments_μB": {"spins along c": {"Fe1": 0.051, "Fe2": 0.051, "Ni1": 0.044, "Ni2": 0.03, "Ni3": 0.043, "Ni4": 0.044, "Ni5": 0.038}, "spins along a": {"Fe1": 0.052, "Fe2": 0.049, "Ni1": 0.044, "Ni2": 0.036, "Ni3": 0.041, "Ni4": 0.044, "Ni5": 0.038}}}, "ground_state": {"method": "r²SCAN", "program": "dft", "energy_above_hull_meV_per_atom": 0, "magnetic_order": "ferromagnetic"}, "notes_on_the_results": {"notes": ["Spin–orbit coupling is added to the collinear state by second variation. In r²SCAN the spin moments within atomic spheres are Fe1 3.18, Fe2 3.16, Ni1 0.81, Ni2 0.53, Ni3 0.77, Ni4 0.82, Ni5 0.68, Zn −0.05 μB. The magnetic atoms are taken to be those of Fe1, Fe2, Ni1, Ni2, Ni3, Ni4 and Ni5.", "The spins lie in the plane at right angles to c. Along c they cost 0.0186 meV per magnetic atom more, so K = −0.257 MJ/m³, to within about 0.021 from the k-points and how they are summed.", "In meV per magnetic atom, the energy along a less that along c is made of −0.0117 from spin–orbit coupling in second variation with smearing, −0.0012 from removing the smearing and −0.0057 from the dipolar fields between the atoms (without a sample's shape). Half the change in each element's spin–orbit energy is Fe +0.0016, Ni −0.0128, Zn −0.0004. That splits what two elements cause together equally between them, and would add up to the first part if second order were exact.", "Orbital moments are means over a site's atoms, projected on orthogonalised (Löwdin) atomic orbitals, in second variation, and positive where parallel to the atom's spin.", "As a magnet it has no easy axis, and so no magnetic hardness.", "The dipolar part is summed over the spin density of the run without spin–orbit coupling. It leaves out each atom's field on itself, taking an atom to be all the points that lie nearest to it.", "In its projected form, r²SCAN sees the spin density only along the direction that is being tested, so a tilt of the spins away from that direction has no exchange field.", "The finest k-mesh has 2,904 points. The directions' energies are summed on it by tetrahedra, which have no smearing but converge more slowly with the k-mesh. The density, the spin and orbital moments and the elements' shares have a Gaussian smearing of 0.1 eV. The PAW data and the cutoff, of 561 eV, are the defaults of the DFT code."]}, "run_times": {"this_property": ["r²SCAN single point (16 atoms, 363 k-points, spin-polarised): 26 s on 8 vCPUs (Intel Xeon).", "NumPy and SciPy, dipolar sum over the spin density: 6 s on 8 vCPUs (Intel Xeon).", "r²SCAN single point with force-theorem magnetic anisotropy, continued from the converged state (16 atoms, 363 k-points, 2,904-point k-mesh for the non-self-consistent bands, spin-polarised): 4.9 min on 8 vCPUs (Intel Xeon).", "Together these used 44 vCPU-minutes."]}}